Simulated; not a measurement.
{"material": "amorphous Ge₀.₅Ta₀.₅O₁.₉₃N₀.₂₁ on GaN", "family": "amorphous insulators on GaN and silicon carbide", "design": {"channel": "GaN", "host": "Ta", "guest": "Ge", "share": 0.5, "nitrogen": 0.1}, "what": "one cell of amorphous Ge₀.₅Ta₀.₅O₁.₉₃N₀.₂₁", "formula": "Ta17Ge17N7O66", "method": "Quenched from the melt with the learned potential PET-MAD, which also gave the vibrations, and relaxed with its cell in r²SCAN (our DFT code). The gap with vibrations is from one snapshot, so its difference from the gap at rest is noisy. A gap is at Γ. It passes over one filled level for every 20 anions, and up to as many empty ones that are spread over fewer than ten atoms. The optical permittivity is from r²SCAN in VASP.", "check_against_measurements": {"summary": "Barriers for holes were compared with 18 photoemission values from three groups, mostly of simple oxides on GaN. A change of insulator within one group's values was 0.63 eV off, against 1.03 eV for predicting no change, but among the metal oxides alone it was hardly better than predicting no change. Barriers for electrons failed the same check (1.6 eV off, no better than no change), and oxynitrides, the interface's own dipole and the other properties are unchecked.", "properties": {"barrier for holes": {"bar": "missed, with an error in a change of 0.63 eV, where 0.5 was allowed and predicting no change gives 1.03", "least_change_taken_as_resolved": "0.65 eV"}}, "failed": {"barrier for electrons": "an error in a change of 1.63 eV, against a bar of 0.50 and 1.60 for predicting no change"}}, "known_limit": "Against 12 measured cases on GaN and SiC, ten of this method's conduction edges were within about 0.8 eV, as often high as low. MgO's was about 3 eV too low, and that of an oxide of Al and Ti 1.5 eV too high. So a change in the barrier for electrons between insulators was no better than predicting none.", "caveats": ["By our own rule, a cell is partly crystallised if its cations' strongest Bragg peak is over half a perfect crystal's. Glassy ones have 0.15 to 0.4 of it, and some lie between.", "The hybrid's gaps of these glasses can miss those of real films by about 2 eV either way. Silica's is 9.9 eV against a measured 8.9 (Afanas'ev and Stesmans, 2000), and MgO's barriers on GaN are 2.3 eV for holes and 0.1 for electrons, against a measured 1.2 and 2.8 (Supardan and colleagues, 2019)."], "quench_ps": 14.1, "partly_crystallised": false, "density_g_cm3": 5.803, "optical_permittivity_zz": 3.638, "gap_ev": {"r2scan": 3.518, "hse06": 4.503, "dielectric_dependent_pbe0": 5.486, "dielectric_dependent_pbe0_with_vibrations": 5.254}, "cations": {"Ge": {"anions_around": 4.059, "median_bond_angstrom": 1.765}, "Ta": {"anions_around": 5.529, "median_bond_angstrom": 1.947}}, "largest_force_left_ev_angstrom": 0.039, "structure_from_learned_potential": {"lattice_angstrom": [[11.627, 0.0, 0.0], [0.0, 11.627, 0.0], [0.0, 0.0, 11.627]], "sites_fractional": [["O", 0.3733, 0.6761, 0.4853], ["O", 0.4249, 0.9988, 0.7653], ["O", 0.6715, 0.7119, 0.3605], ["O", 0.507, 0.5941, 0.8758], ["O", 0.0508, 0.4112, 0.3446], ["O", 0.3733, 0.702, 0.7101], ["O", 0.7782, 0.5354, 0.5145], ["O", 0.9389, 0.7425, 0.3854], ["Ta", 0.7523, 0.1837, 0.8246], ["O", 0.4438, 0.99, 0.9953], ["Ta", 0.4209, 0.1726, 0.3202], ["O", 0.5721, 0.8039, 0.9382], ["N", 0.1765, 0.738, 0.9139], ["Ta", 0.9765, 0.4096, 0.7405], ["Ta", 0.108, 0.2467, 0.5804], ["O", 0.4002, 0.0143, 0.2592], ["Ge", 0.3154, 0.7778, 0.5864], ["O", 0.4557, 0.2042, 0.6735], ["O", 0.6438, 0.071, 0.8916], ["O", 0.1617, 0.9609, 0.3433], ["Ge", 0.6812, 0.4305, 0.4588], ["Ge", 0.6616, 0.8371, 0.6], ["Ta", 0.9302, 0.0542, 0.4776], ["O", 0.7475, 0.2594, 0.9711], ["O", 0.4536, 0.6589, 0.2578], ["N", 0.0398, 0.131, 0.1811], ["Ge", 0.0575, 0.2762, 0.1187], ["O", 0.5966, 0.1923, 0.3422], ["O", 0.6312, 0.8861, 0.7378], ["N", 0.1972, 0.3337, 0.1614], ["Ge", 0.3409, 0.5839, 0.1972], ["O", 0.9812, 0.106, 0.6387], ["O", 0.2842, 0.5103, 0.8343], ["O", 0.801, 0.7722, 0.5953], ["Ta", 0.0881, 0.8225, 0.3955], ["O", 0.1342, 0.7599, 0.2524], ["Ge", 0.0015, 0.033, 0.7724], ["N", 0.1168, 0.2993, 0.7417], ["O", 0.9088, 0.9895, 0.3189], ["Ge", 0.1356, 0.8045, 0.7743], ["O", 0.7764, 0.1469, 0.1891], ["O", 0.8739, 0.0794, 0.8375], ["O", 0.6896, 0.1364, 0.6753], ["Ta", 0.5157, 0.6512, 0.4137], ["Ta", 0.6545, 0.6663, 0.8961], ["Ge", 0.5355, 0.3298, 0.6869], ["Ge", 0.1443, 0.2251, 0.8729], ["O", 0.5704, 0.7331, 0.5549], ["O", 0.1258, 0.077, 0.8441], ["O", 0.2275, 0.6173, 0.1034], ["Ta", 0.2178, 0.3766, 0.3331], ["O", 0.6905, 0.5287, 0.9836], ["Ge", 0.4068, 0.5684, 0.7678], ["Ta", 0.3507, 0.9503, 0.118], ["O", 0.2488, 0.1772, 0.3259], ["O", 0.3483, 0.7961, 0.1209], ["O", 0.6337, 0.3256, 0.8031], ["O", 0.0029, 0.7698, 0.0697], ["N", 0.0432, 0.1603, 0.4332], ["O", 0.7945, 0.7528, 0.9383], ["O", 0.0521, 0.4908, 0.8672], ["O", 0.6928, 0.6298, 0.7453], ["Ta", 0.1673, 0.7702, 0.0861], ["Ge", 0.8678, 0.8245, 0.0465], ["O", 0.4222, 0.2054, 0.1534], ["O", 0.9288, 0.3489, 0.157], ["O", 0.4625, 0.1129, 0.4804], ["O", 0.9971, 0.9144, 0.5107], ["O", 0.229, 0.1203, 0.6079], ["O", 0.4829, 0.3404, 0.9653], ["Ge", 0.7974, 0.6256, 0.634], ["Ta", 0.3729, 0.0571, 0.6215], ["O", 0.0361, 0.2621, 0.9712], ["O", 0.7866, 0.139, 0.464], ["O", 0.86, 0.5529, 0.2516], ["O", 0.9874, 0.3608, 0.5815], ["N", 0.7796, 0.3551, 0.3563], ["O", 0.7888, 0.7868, 0.1706], ["O", 0.1818, 0.7605, 0.5018], ["Ta", 0.5447, 0.9496, 0.8643], ["O", 0.9086, 0.555, 0.7012], ["O", 0.2096, 0.3376, 0.4969], ["Ge", 0.9114, 0.4156, 0.2908], ["O", 0.3848, 0.9127, 0.5458], ["Ta", 0.8144, 0.6978, 0.299], ["O", 0.63, 0.3144, 0.5581], ["O", 0.6507, 0.9666, 0.5192], ["O", 0.2739, 0.2442, 0.9451], ["O", 0.2335, 0.8765, 0.6876], ["O", 0.3984, 0.4654, 0.1239], ["Ta", 0.3481, 0.32, 0.0702], ["Ge", 0.8987, 0.0598, 0.1843], ["Ta", 0.6385, 0.1293, 0.522], ["Ge", 0.1589, 0.5949, 0.8448], ["O", 0.1202, 0.6645, 0.7125], ["Ge", 0.7058, 0.2592, 0.2563], ["O", 0.0051, 0.8842, 0.7783], ["O", 0.6385, 0.3441, 0.1499], ["O", 0.263, 0.5268, 0.3169], ["O", 0.4624, 0.4591, 0.6775], ["O", 0.8745, 0.9747, 0.0612], ["O", 0.3838, 0.3278, 0.3415], ["Ge", 0.1211, 0.0999, 0.3117], ["O", 0.8608, 0.311, 0.7818], ["Ta", 0.6358, 0.3739, 0.9909], ["N", 0.5524, 0.4978, 0.425], ["O", 0.1935, 0.9435, 0.0832]]}, "structure_after_r2scan": {"lattice_angstrom": [[11.727, 0.169, -0.232], [0.169, 11.304, -0.17], [-0.232, -0.17, 11.805]], "sites_fractional": [["O", 0.3766, 0.6672, 0.4717], ["O", 0.4286, 0.9957, 0.7566], ["O", 0.6626, 0.7356, 0.3535], ["O", 0.4945, 0.6213, 0.8631], ["O", 0.0514, 0.4058, 0.3434], ["O", 0.3551, 0.6938, 0.6896], ["O", 0.7855, 0.5385, 0.5232], ["O", 0.9294, 0.7448, 0.3782], ["Ta", 0.7641, 0.1868, 0.8317], ["O", 0.433, 0.0107, 0.9905], ["Ta", 0.4215, 0.1766, 0.3209], ["O", 0.5733, 0.8214, 0.9669], ["N", 0.1887, 0.7424, 0.8995], ["Ta", 0.9817, 0.4114, 0.7516], ["Ta", 0.1207, 0.2613, 0.5793], ["O", 0.3908, 0.0158, 0.258], ["Ge", 0.3008, 0.7668, 0.5646], ["O", 0.5008, 0.1935, 0.6572], ["O", 0.6466, 0.0699, 0.8788], ["O", 0.1682, 0.9644, 0.3594], ["Ge", 0.6947, 0.4326, 0.4576], ["Ge", 0.6453, 0.8302, 0.626], ["Ta", 0.9339, 0.0511, 0.4929], ["O", 0.7499, 0.2619, 0.9786], ["O", 0.4466, 0.6718, 0.2544], ["N", 0.0397, 0.1358, 0.1959], ["Ge", 0.0621, 0.2737, 0.1196], ["O", 0.5942, 0.1957, 0.3451], ["O", 0.6097, 0.8344, 0.7692], ["N", 0.2012, 0.3347, 0.1612], ["Ge", 0.3353, 0.5927, 0.1956], ["O", 0.9696, 0.1003, 0.6481], ["O", 0.294, 0.5017, 0.8304], ["O", 0.7898, 0.7791, 0.6207], ["Ta", 0.0768, 0.8281, 0.3771], ["O", 0.1079, 0.7858, 0.2252], ["Ge", 0.0003, 0.0238, 0.7757], ["N", 0.1223, 0.2959, 0.7462], ["O", 0.9317, 0.9827, 0.3233], ["Ge", 0.1351, 0.7926, 0.7571], ["O", 0.7736, 0.1339, 0.1992], ["O", 0.8821, 0.0729, 0.8514], ["O", 0.7195, 0.1503, 0.6766], ["Ta", 0.5202, 0.6554, 0.4055], ["Ta", 0.6434, 0.6819, 0.8892], ["Ge", 0.5544, 0.3358, 0.6869], ["Ge", 0.147, 0.2169, 0.8732], ["O", 0.5723, 0.7235, 0.5532], ["O", 0.1307, 0.0649, 0.8387], ["O", 0.2229, 0.6281, 0.0994], ["Ta", 0.2183, 0.384, 0.3341], ["O", 0.673, 0.5405, 0.983], ["Ge", 0.402, 0.5684, 0.7572], ["Ta", 0.3449, 0.9641, 0.1102], ["O", 0.247, 0.1879, 0.3337], ["O", 0.3471, 0.8065, 0.1056], ["O", 0.6395, 0.3341, 0.8113], ["O", 0.005, 0.7627, 0.0259], ["N", 0.0453, 0.1631, 0.4507], ["O", 0.7885, 0.7582, 0.9281], ["O", 0.065, 0.4885, 0.8796], ["O", 0.6875, 0.6095, 0.7479], ["Ta", 0.1627, 0.782, 0.0665], ["Ge", 0.8691, 0.8202, 0.0383], ["O", 0.4234, 0.2043, 0.1565], ["O", 0.9314, 0.351, 0.1517], ["O", 0.4624, 0.1114, 0.4719], ["O", 0.0021, 0.9078, 0.5144], ["O", 0.2488, 0.1322, 0.6072], ["O", 0.4858, 0.3351, 0.9724], ["Ge", 0.7938, 0.6252, 0.6494], ["Ta", 0.3857, 0.0504, 0.6101], ["O", 0.0424, 0.2499, 0.9735], ["O", 0.7715, 0.0909, 0.4683], ["O", 0.8424, 0.5433, 0.2618], ["O", 0.9929, 0.3708, 0.5919], ["N", 0.7913, 0.3394, 0.3644], ["O", 0.8006, 0.7751, 0.1596], ["O", 0.175, 0.7436, 0.4685], ["Ta", 0.5376, 0.9567, 0.8768], ["O", 0.9089, 0.5612, 0.7208], ["O", 0.213, 0.3568, 0.5012], ["Ge", 0.9103, 0.4058, 0.2899], ["O", 0.3717, 0.9047, 0.535], ["Ta", 0.8031, 0.6993, 0.2951], ["O", 0.6425, 0.3232, 0.5588], ["O", 0.6066, 0.973, 0.5766], ["O", 0.2767, 0.2373, 0.947], ["O", 0.2135, 0.8647, 0.6608], ["O", 0.3954, 0.4712, 0.123], ["Ta", 0.3496, 0.3202, 0.0698], ["Ge", 0.9055, 0.0569, 0.1934], ["Ta", 0.6342, 0.1328, 0.5362], ["Ge", 0.1682, 0.5887, 0.8452], ["O", 0.1202, 0.6423, 0.7091], ["Ge", 0.703, 0.2541, 0.2619], ["O", 0.0024, 0.8713, 0.7688], ["O", 0.6434, 0.3484, 0.1568], ["O", 0.2552, 0.5371, 0.3069], ["O", 0.4618, 0.4549, 0.6699], ["O", 0.882, 0.9719, 0.0687], ["O", 0.3838, 0.3377, 0.3438], ["Ge", 0.1214, 0.1062, 0.3272], ["O", 0.8706, 0.3115, 0.7937], ["Ta", 0.6349, 0.3795, 0.9991], ["N", 0.5704, 0.4995, 0.4013], ["O", 0.1877, 0.9576, 0.0735]]}, "run_times": ["r²SCAN and HSE06 on the channel's crystal in our DFT code (4 atoms): 11 s on 16 vCPUs (Intel Xeon).", "melt, quench and vibrations of the glass with PET-MAD, 6 runs (107 atoms): 2,530 to 3,588 s each on 4 vCPUs (AMD EPYC).", "r²SCAN relaxation of the glass in our DFT code, 6 runs (107 atoms): 284 to 947 s each on 16 vCPUs (AMD EPYC, Intel Xeon).", "levels of the glass in our DFT code, once with HSE06 and twice with dielectric-dependent PBE0, 6 runs (107 atoms): 314 to 461 s each on 16 vCPUs (AMD EPYC, Intel Xeon).", "melt and quench of the insulator on the channel with PET-MAD, 10 runs (290 atoms): 833 to 2,041 s each on 16 vCPUs (AMD EPYC, Intel Xeon).", "r²SCAN relaxation of the stack in our DFT code, 10 runs (380 atoms): 496 to 804 s each on 16 vCPUs (AMD EPYC, Intel Xeon)."]}